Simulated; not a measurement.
{"formula": "C11H8BrN3O", "space_group": "P-1", "property": "effective masses", "method": {"name": "r²SCAN+rVV10 without spin–orbit coupling or phonons, as the bare bands' conductivity masses, averaged over each edge's carriers at 300 K", "program": "The DFT code and BoltzTraP2 26.3.1"}, "notes": ["A carrier's mass is the harmonic mean over directions.", "The distance to the next band is the least at one k-point, among the states within 0.1 eV of the edge.", "Values are capped at 50 mₑ. A heavier mass is only rough, and the interpolation's noise can make it far too light.", "Coordinates of k are in the reciprocal axes of the conventional cell.", "The remaining notes are on the crystal's structure and ground state.", "In a crystal of molecules, the gap in r²SCAN+rVV10 was typically 35 to 45% narrower than by G₀W₀ in our tests."], "values": {"electron_mass_mₑ": 6.1, "electron_masses_by_direction_mₑ": {"along b": 2.3, "at 2° from a": 24, "at 2° from the normal to the ab plane": "over 50"}, "electron_density_of_states_mass_mₑ": 8.2, "effective_density_of_conduction_states_at_300_K_per_cm3": 5.9e+20, "conduction_bottom_at": "near k = (0.23, 0.03, 0.38)", "distance_to_the_next_conduction_band_eV": 0.03, "hole_mass_mₑ": 4.6, "hole_masses_by_direction_mₑ": {"at 13° from [111]": 2.7, "at 18° from [1−10]": 4.9, "at 6° from [01−1]": 11}, "hole_density_of_states_mass_mₑ": 4.1, "effective_density_of_valence_states_at_300_K_per_cm3": 2.1e+20, "valence_top_at": "Γ", "distance_to_the_next_valence_band_eV": 0.05}, "structure": {"cell": {"a": 7.086, "b": 7.292, "c": 9.699, "alpha": 92.24, "beta": 95.92, "gamma": 89.86}, "sites": [["C", "2i", 0.0939, 0.0479, 0.3311], ["C", "2i", 0.1022, 0.026, 0.1883], ["C", "2i", 0.2069, 0.3377, 0.3248], ["C", "2i", 0.2147, 0.3154, 0.1825], ["C", "2i", 0.2677, 0.5171, 0.3956], ["C", "2i", 0.2836, 0.6323, 0.7733], ["C", "2i", 0.3028, 0.6608, 0.6331], ["C", "2i", 0.3186, 0.7705, 0.8747], ["C", "2i", 0.3626, 0.8347, 0.5986], ["C", "2i", 0.3741, 0.9428, 0.8375], ["C", "2i", 0.3969, 0.9735, 0.6999], ["H", "2i", 0.0437, 0.9374, 0.3897], ["H", "2i", 0.0581, 0.8984, 0.1332], ["H", "2i", 0.2171, 0.3976, 0.5708], ["H", "2i", 0.2646, 0.4266, 0.1248], ["H", "2i", 0.3012, 0.7435, 0.9818], ["H", "2i", 0.3789, 0.8582, 0.4915], ["H", "2i", 0.3964, 0.0521, 0.9162], ["H", "2i", 0.4414, 0.1076, 0.6714], ["O", "2i", 0.3181, 0.6452, 0.3298], ["N", "2i", 0.1455, 0.2041, 0.3997], ["N", "2i", 0.1615, 0.1597, 0.1134], ["N", "2i", 0.2605, 0.5183, 0.5354], ["Br", "2i", 0.2071, 0.3991, 0.8286]], "relaxed_in": "r²SCAN+rVV10", "starting_structure": "a measured one from the Crystallography Open Database"}, "ground_state": {"method": "r²SCAN+rVV10", "program": "dft", "energy_above_hull_meV_per_atom": 291, "magnetic_order": "none"}, "notes_on_the_results": {"notes": ["Electrons, whose edge lies at a point near k = (0.23, 0.03, 0.38): 2.32 mₑ along b, 24.0 at 2° from a and 61 at 2° from the normal to the ab plane, with a harmonic mean of 6.13. Their density-of-states mass, with all bands and valleys, is 8.22 mₑ. At the edge's own wavevector, the next band lies 0.14 eV higher. Among the states within 0.1 eV of the edge, that vertical distance falls to about 0.03 eV.", "The remaining notes are on the crystal's structure and ground state.", "Its volume ends 5% smaller than in the measured structure from which it began. The calculation leaves out thermal and zero-point expansion."], "on_the_method": {"known_error": "We have no test on crystals of molecules or on bands as narrow as its electrons' and holes', whose masses depend strongly on the functional, and whose real carriers often hop as small polarons."}}, "run_times": {"this_property": ["r²SCAN+rVV10 single point with band energies, 5 runs (48 atoms, 24 k-points): from 10 s (bands at 1 k-point) to 69 s (bands at 320 k-points) on 16 vCPUs (Intel Xeon), summing to 3.0 min.", "BoltzTraP2, band interpolation and Boltzmann transport (48 atoms, 6 bands, 305 irreducible k-points): 3 s on 4 vCPUs (Intel Xeon).", "Together these used 49 vCPU-minutes."]}}